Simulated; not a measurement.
{"formula": "FeNpI6", "space_group": "P-31m", "property": "band gap", "method": {"name": "HSE06, without phonons or spin–orbit coupling", "program": "dft", "known_error": "We have no test on such magnets, and in our tests on four magnetic dioxides of actinides HSE06 missed the measured gap by 0.3 eV on average."}, "notes": ["The least direct gap is taken within one spin.", "Whether the gap is direct is judged in the zone of the magnetic cell, which is 4 times as large as the crystal's primitive cell and folds its bands.", "HSE06 with spin–orbit coupling isn't set up here for magnets.", "Spin–orbit coupling, which is left out, splits a partly filled f shell, and may change this gap markedly.", "The remaining notes are on the crystal's structure and ground state.", "A partly filled 5f shell has several states in r²SCAN, and a calculation can end in one that is up to 0.1 eV per atom above the lowest, with another gap and another ranking of the magnetic orders.", "The ground state's moments on neptunium are the spins alone, without the orbital moments that spin–orbit coupling brings. The real moments on neptunium, and their order, may be quite different, or they may vanish.", "r²SCAN puts the filled 5f levels of neptunium too high and the empty ones too low, so the real gap may be much wider than r²SCAN's, as it was by 1.5 to 2 eV in our tests of three dioxides.", "r²SCAN+U+rVV10 can choose the wrong magnetic order, or give one to a crystal that really has none."], "caution": "The crystal's structure or ground state is in some doubt; see the notes after the results.", "values": {"band_gap_eV": 1.81, "gap_type": "indirect, but nearly direct", "least_direct_gap_eV": 1.83, "band_gap_with_spin_orbit_eV": null, "sizes_of_the_largest_moments_within_atomic_spheres_μB": {"Fe": 3.67, "Np": 3.15}}, "structure": {"cell": {"a": 7.249, "c": 6.972}, "sites": [["Fe", "1a", 0, 0, 0], ["Np", "1b", 0, 0, 0.5], ["I", "6k", 0.3249, 0, 0.2329]], "relaxed_in": "r²SCAN+U+rVV10 (U = 2.5 eV on Fe)", "starting_structure": "a calculated one from the Alexandria database"}, "ground_state": {"method": "r²SCAN+U+rVV10", "program": "dft", "energy_above_hull_meV_per_atom": 13, "band_gap_eV": 1.02, "magnetic_order": "ferrimagnetic"}, "notes_on_the_results": {"notes": ["Both edges belong to the majority spin.", "The remaining notes are on the crystal's structure and ground state.", "Relaxing the crystal in its magnetic order failed or led to another order, so its structure is not its own minimum."]}, "run_times": {"this_property": ["HSE06 single point with band energies (32 atoms, 4 k-points, bands at 3 k-points, spin-polarised): 34 min on 32 vCPUs (Intel Xeon).", "PBEsol+U single point, with its SCF unconverged, 2 runs (32 atoms, 4 k-points, spin-polarised): 9.8 to 20 min each on 4 vCPUs (Intel Xeon).", "PBEsol+U single point (32 atoms, 4 k-points, spin-polarised): 5.7 min on 16 vCPUs (AMD EPYC).", "PBEsol+U single point, 5 runs (32 atoms, 4 k-points, spin-polarised): 3.4 to 8.6 min each on 4 vCPUs (Intel Xeon), summing to 23 min.", "PBEsol+U search for the lowest filling of the orbitals (32 atoms, 4 k-points, spin-polarised, light settings): 16 min on 16 vCPUs (AMD EPYC).", "HSE06 single point with band energies, with its SCF unconverged, 2 runs (32 atoms, 4 k-points, bands at 3 k-points, spin-polarised): 9.2 to 23 min each on 32 vCPUs (Intel Xeon).", "Together these used 45 vCPU-hours."]}}